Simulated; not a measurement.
{"formula": "Cu2SiTe3", "space_group": "Cc", "property": "surface energy and band edges", "of": {"face": "(0 2 1)", "terminations": ["half a plane of Te, with Cu at 0.63 Å, Te at 0.76 Å and Cu at 1.37 Å beneath it as cut", "half a plane of Te, with Cu at 0.15 Å, Te at 0.79 Å and Si at 1.03 Å beneath it as cut"]}, "method": {"name": "r²SCAN+rVV10 on a slab, with HSE06 for the band edges that are marked so", "program": "dft", "known_error": "In our tests on ten faces, ionisation energies were on average 0.4 eV off in HSE06 and 0.8 in r²SCAN, and up to 1.1 and 1.7 too low (MgO), and seven faces' affinities 0.3 and 0.4 eV off on average, and up to 0.9 and 1.2; the surface energy is untested."}, "notes": ["The band edges given are the crystal's own.", "The surface stress is rough: in our test on one face of a metal, it went from 0.8 to 1.9 N/m with the mesh and the thickness.", "The cut leaves half of one plane on each side, and a face that ends in a whole plane can have very different values.", "The cut breaks 7.5 Cu–Te (2.53 to 2.59 Å) and 3.0 Si–Te (2.60 to 2.63 Å) bonds per nm², for the two new faces together.", "The slab's two sides differ, so its energy and stress are their means, and any pair of numbers is in the order of the terminations.", "The slab is bare and stoichiometric. A learned potential (PET-OMat) chose its cut and starting positions, from which r²SCAN+rVV10 relaxed it, with its middle held. A reconstruction may have been missed.", "The remaining notes are on the crystal's structure and ground state.", "The ground state's two gaps alone don't show whether spin–orbit coupling has inverted the bands.", "r²SCAN+rVV10 puts Cu's and Ag's filled d levels too high, so such a compound's gap is typically 0.6 to 1.1 eV too narrow, and can close.", "With spin–orbit coupling a gap in r²SCAN+rVV10 is usually too narrow, unless the bands are inverted, so it needn't be nearer the real one than the gap without."], "caution": "Some of these results are doubtful; see the notes after them.", "structure": {"cell": {"a": 7.191, "b": 12.532, "c": 7.208, "beta": 108.97}, "sites": [["Cu", "4a", 0, 0.0851, 0], ["Cu", "4a", 0.0127, 0.2534, 0.5045], ["Si", "4a", 0.0219, 0.415, 0.0201], ["Te", "4a", 0.3799, 0.084, 0.1345], ["Te", "4a", 0.3858, 0.2481, 0.6329], ["Te", "4a", 0.391, 0.4151, 0.1265]], "relaxed_in": "r²SCAN+rVV10", "starting_structure": "a calculated one from the Materials Project", "slab": {"atoms": 120, "thickness_A": 23.1, "surface_cell": {"a": 9.34, "b": 14.38, "gamma": 97.7}}}, "values": {"mean_surface_energy_J_per_m2": 0.58, "ionisation_energy_eV": [4.82, 4.47], "electron_affinity_eV": [4.42, 4.07], "ionisation_energy_hse06_eV": [5.23, 4.61], "electron_affinity_hse06_eV": [4.36, 3.74], "work_function_eV": [4.84, 4.49], "mean_tensile_surface_stress_averaged_over_directions_N_per_m": 0.4, "outer_atoms_move_out_from_slab_middle_A": [{"Te": -0.05}, {"Te": -0.24}]}, "ground_state": {"method": "r²SCAN+rVV10", "program": "dft", "energy_above_hull_meV_per_atom": 21, "magnetic_order": "none"}, "notes_on_the_results": {"notes": ["Relaxing forms new Cu–Si bonds of 2.36 Å.", "It moves Cu atoms by up to 1.9 Å, so the values are of a face that has rearranged, and may no longer end as it was cut.", "The slab has no gap, because its faces have states of their own or charge passes between them. Moments or a larger reconstruction could open a gap and lower the energy.", "HSE06 was run on a mesh that is coarse for a slab with no gap, so its band edges are less sure.", "The values leave out spin–orbit coupling, which takes the crystal's gap from 0.40 to 0.25 eV, and can move both band edges. If it inverts the bands, the real face may have states that cross the gap.", "Another cut of this face gives 0.58 J/m², as the mean of its two sides.", "The remaining notes are on the crystal's structure and ground state.", "Only estimates put some other structures of this formula higher, so one may still be lower. They rest on stored DFT results in the DFT code's r²SCAN, shifted by a fit to the scale of the DFT code's r²SCAN+rVV10. Only the shift depends on structures that a learned potential relaxed."]}, "run_times": {"this_property": ["The learned potential PET-OMat, first guess at the structure, which DFT may not use (12 atoms): 11 s on 4 vCPUs (AMD EPYC).", "The learned potential PET-OMat, screening and relaxations of candidate slabs, 5 runs (at most 128 atoms): from 68 s (1 face) to 6.2 min (15 faces) on 16 vCPUs (AMD EPYC), summing to 12 min.", "r²SCAN+rVV10 single point, 8 runs: from 26 s (12 atoms, 80 k-points) to 12 min (12 atoms, 704 k-points) on 4 vCPUs, summing to 28 min.", "r²SCAN+rVV10 single point, 25 runs: from 15 s (24 atoms, 9 k-points, cell with vacuum) to 9.6 min (120 atoms, 24 k-points, cell with vacuum) on 16 vCPUs, summing to 54 min.", "r²SCAN+rVV10 single point, 2 runs (cell with vacuum): 5 s (72 atoms, 8 k-points) and 6 s (36 atoms, 48 k-points) on one H100 GPU.", "r²SCAN+rVV10 single point, 5 runs: from 51 s (24 atoms, 48 k-points) to 1.8 min (12 atoms, 640 k-points) on 4 vCPUs, summing to 6.0 min.", "r²SCAN+rVV10 relaxation in a fixed cell (24 atoms, 16 k-points, cell with vacuum, 5 steps): 1.7 min on 4 vCPUs (AMD EPYC 9R45).", "r²SCAN+rVV10 relaxation in a fixed cell, 12 runs (cell with vacuum): from 39 s (24 atoms, 12 k-points, 6 steps) to 12 min (120 atoms, 12 k-points, 8 steps) on 16 vCPUs, summing to 35 min.", "r²SCAN+rVV10 single point with band energies, 3 runs (36 atoms, bands at 20 k-points, cell with vacuum): from 51 s (16 k-points) to 2.6 min (56 k-points) on 16 vCPUs (AMD EPYC), summing to 4.5 min.", "r²SCAN+rVV10 single point with band energies, 2 runs (12 atoms, bands at 1 k-point): 16 s (4×4×4 k-mesh) and 19 s (60 k-points) on 4 vCPUs (AMD EPYC).", "HSE06 single point with band energies (12 atoms, 60 k-points, bands at 4 k-points): 56 s on 16 vCPUs (AMD EPYC).", "HSE06 single point (12 atoms, 60 k-points): 3.5 min on 16 vCPUs (AMD EPYC).", "HSE06 single point, 5 runs (cell with vacuum): from 75 s (24 atoms, 9 k-points) to 17 min (72 atoms, 6 k-points) on 16 vCPUs (AMD EPYC), summing to 26 min.", "Together these used 38 vCPU-hours and 11 s of an H100.", "These runs were for 9 cuts of its faces together."]}}